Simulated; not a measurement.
{"formula": "Ti2TaGe", "space_group": "P4/mmm", "property": "electric field gradients and quadrupole couplings", "method": {"name": "r²SCAN", "program": "dft", "known_error": "In our tests on 74 crystals, 83 quadrupole couplings of various elements lay typically 10% from the measured ones, and within 25% four times in five, though small ones can be far off."}, "notes": ["The gradients are for atoms at rest. Vzz is the tensor's principal value of largest size. A coupling is the size of eQVzz/h, for the isotope's tabulated quadrupole moment Q (Stone, IAEA, INDC(NDS)-0833, 2021).", "Spin–orbit coupling is left out, which can move the gradients at and beside Ta. In our tests it moved some heavy elements' by next to nothing, and Bi's in Bi₂Se₃ by over half."], "caution": "Some of these results are doubtful; see the notes after them.", "values": {"sites": {"Ti": {"Vzz_1e21_V_per_m2": -0.58, "asymmetry": 0.0, "Vzz_axis": "along c (towards a neighbouring Ti)", "isotope": "49Ti", "quadrupole_coupling_size_MHz": 3.47, "highest_NQR_line_MHz": 0.744}, "Ta": {"Vzz_1e21_V_per_m2": 22.8, "asymmetry": 0.0, "isotope": "181Ta", "quadrupole_coupling_size_MHz": 1746, "highest_NQR_line_MHz": 374}, "Ge": {"Vzz_1e21_V_per_m2": -1.96, "asymmetry": 0.0, "isotope": "73Ge", "quadrupole_coupling_size_MHz": 9.28, "highest_NQR_line_MHz": 1.55}}}, "structure": {"cell": {"a": 3.341, "c": 5.858}, "sites": [["Ti", "2g", 0, 0, 0.2601], ["Ta", "1c", 0.5, 0.5, 0], ["Ge", "1d", 0.5, 0.5, 0.5]], "relaxed_in": "r²SCAN", "starting_structure": "a calculated one from the Alexandria database"}, "ground_state": {"method": "r²SCAN", "program": "dft", "energy_above_hull_meV_per_atom": 117, "magnetic_order": "none"}, "notes_on_the_results": {"notes": ["At Ta and Ge, a coarser mesh of k-points may change the gradient by up to a quarter, or by 0.04 × 10²¹ V/m² where it is small."]}, "run_times": {"this_property": ["r²SCAN single point with electric field gradients (4 atoms, 14,976 k-points): 21 s on 16 vCPUs (Intel Xeon).", "r²SCAN single point with electric field gradients (4 atoms, 5,780 k-points): 40 s on 4 vCPUs (Intel Xeon).", "Together these used 8.3 vCPU-minutes."]}}